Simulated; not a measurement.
{"material": "amorphous SiO₂/largely crystalline HfO₂ with an oxide layer of 75% Al and 25% Po", "family": "dipole layers between amorphous silica and largely crystalline hafnia", "design": {"dopant": "Po", "codopant": "Al", "share": 75}, "added_cations_1e14_per_cm2": {"Al": 5.44, "Po": 1.81}, "method": "Learned potentials made this structure. NEP89 quenched the two films, and PET-MAD relaxed them, and then, with every mass set to 25 u, melted the middle of the stack at 5000 K, held it at 3200 K for 4.5 ps, cooled it to 1400 K in 9 ps and then to 100 K, and relaxed it. r²SCAN at 500 eV (PAW, Γ point, dipole correction) then relaxed it for up to 12 steps, towards 0.12 eV/Å. Atoms tagged 0 stayed where the potentials put them, and those tagged 2 moved as one body. The undoped stacks' and crystalline oxides' values were calculated beforehand in the DFT code, with the same PAW files. A threshold shift is the vacuum step of a blank, which is the same stack with a layer of HfO₂, less this stack's.", "check_against_measurements": "This method missed its check: for six elements, differences between mean shifts were 0.32 V off, where 0.25 was allowed and predicting no change gives 0.44. That supports a large change's direction, and not its size. The other quantities are unchecked. Measured with Al alone, in other stacks: +40 mV for each 10¹⁴/cm² (Suarez-Segovia et al., IEEE Electron Device Letters), and +0.12 V for 0.56 nm of its oxide (Zheng et al., IEEE Transactions on Electron Devices, 2022). No measured shift was compared for Po.", "limits": "There is no silicon channel, gate metal or fixed charge, and the layer was put at the interface by hand. The potentials have no explicit long-range electrostatics. PET-MAD's energies favour large dipoles more than r²SCAN's do, so it probably exaggerates differences between layers. The slab's free faces can set its gap. The melt's height is fixed by an assumed volume for each oxide, which the added thickness mostly repeats.", "note": "This is one small glass. Its step scatters from glass to glass by 0.6 to 1.2 V, depending on the layer, so only the mean of many is a prediction. A state's shares are as the DFT code divides it among the atoms, and another division would give other shares.", "zero_of_the_shifts": "The blank only adds HfO₂ to HfO₂, which should shift nothing, yet its vacuum step lies 0.26 ± 0.05 V from that of the stack with no layer, for an unknown cause. So the zero of these shifts is unsure by about that much, and those from the blank were mostly more negative than the measured ones.", "threshold_shift_of_all_cells_V": {"mean": -0.368, "standard_error": 0.079, "cells": 126, "mean_from_the_stack_with_no_layer": -0.106}, "r2SCAN": {"vacuum_step_hafnia_less_silica_eV": -2.215, "slab_gap_eV": 2.149, "highest_filled_state_shares": {"O": 0.94, "Si": 0.0, "Hf": 0.01, "Al": 0.04, "Po": 0.01}, "lowest_empty_state_shares": {"O": 0.43, "Si": 0.01, "Hf": 0.05, "Al": 0.0, "Po": 0.51}, "threshold_shift_V": 0.925, "largest_force_left_eV_per_angstrom": 0.025, "dopants": {"Al": {"effective_coordination_number": 3.84, "oxygen_bond_angstrom": 1.75, "share_of_its_oxygens_on_Si": 0.35, "share_of_its_oxygens_on_Hf": 0.41}, "Po": {"effective_coordination_number": 3.4, "oxygen_bond_angstrom": 2.064, "share_of_its_oxygens_on_Si": 0.14, "share_of_its_oxygens_on_Hf": 0.71}}, "Si_O_Si_bridges": 44, "oxygens_on_one_Si": 8, "O_O_bonds": 0}, "structure_from_the_learned_potentials": {"cell_angstrom": [10.5, 10.5, 29.0], "elements": "O Si O Si O O O Si Si Si Si O O O O O O O Si O O O O O O O O Si Si O O O Si Si Si Si O O O O O Si O Si Si O O Si O O O Si Si Si O O Si O O O O O O O O O O Si Si O O Si O O O Hf Hf O O O O Hf Hf O O Hf O O O Hf Hf O Hf O O O O O O Hf Hf Hf O Hf Hf O O O O O O O O O Hf Hf Hf O O O O Hf Hf O O O Hf O O Hf O Hf Hf O Hf O O O O Hf O O O O O Al Al O O O Al O O Po Al O O O Al O O Po O O Al", "tags": "000111001000100001110011001000101100001100001110000111111100111110111110122111221122221221111121112222111211111111122221222222111121212122122222111111111111111111111", "positions_angstrom": [[5.39, 8.342, 6.023], [2.246, 3.444, 6.106], [2.34, 6.485, 8.09], [2.538, 9.136, 11.547], [8.818, 4.835, 10.848], [6.39, 9.523, 12.732], [1.194, 2.421, 5.389], [0.856, 8.887, 6.605], [7.353, 4.338, 10.236], [4.861, 2.137, 6.721], [2.404, 6.354, 6.461], [0.125, 1.775, 7.714], [9.762, 9.031, 10.551], [1.341, 10.381, 6.167], [5.27, 7.155, 8.338], [6.27, 3.005, 6.733], [5.158, 4.375, 8.581], [3.92, 2.589, 10.689], [2.674, 1.524, 10.982], [5.659, 7.042, 12.796], [3.773, 2.955, 5.814], [7.704, 4.504, 8.617], [9.085, 9.898, 12.931], [2.414, 4.027, 13.363], [3.962, 6.274, 6.093], [1.108, 8.76, 8.202], [2.342, 7.968, 10.418], [6.443, 4.4, 7.586], [5.823, 9.786, 6.636], [7.312, 9.922, 6.047], [7.766, 0.137, 10.796], [1.628, 7.661, 5.866], [5.172, 5.562, 12.314], [7.428, 1.95, 14.893], [0.986, 2.712, 8.694], [5.941, 8.342, 9.194], [6.418, 5.698, 6.594], [5.719, 9.681, 8.265], [3.041, 10.458, 10.751], [9.756, 7.395, 12.892], [4.353, 1.982, 8.272], [0.433, 1.247, 6.21], [5.031, 0.62, 6.163], [8.786, 10.09, 6.6], [10.042, 8.809, 12.171], [5.224, 8.455, 10.604], [3.717, 8.803, 12.613], [1.553, 7.498, 9.104], [9.752, 8.802, 6.337], [9.444, 0.815, 5.748], [1.853, 4.984, 5.771], [2.22, 5.378, 12.459], [10.365, 5.157, 10.312], [5.264, 8.496, 12.225], [1.025, 5.798, 17.983], [1.123, 9.233, 12.373], [7.647, 0.016, 12.45], [6.492, 2.886, 10.143], [0.121, 3.906, 9.341], [8.699, 10.322, 8.215], [7.547, 8.292, 9.43], [6.282, 5.165, 11.172], [5.959, 2.401, 15.356], [0.233, 6.572, 9.576], [1.552, 1.824, 9.872], [2.088, 3.343, 7.705], [3.645, 5.614, 11.679], [8.481, 9.619, 9.706], [4.963, 2.946, 9.475], [7.953, 0.851, 16.053], [7.425, 1.318, 13.363], [5.295, 6.881, 6.736], [3.533, 7.707, 19.881], [7.92, 0.593, 23.607], [7.592, 9.343, 21.794], [4.929, 5.886, 19.496], [7.432, 7.348, 17.342], [6.251, 4.118, 19.972], [10.361, 0.598, 23.556], [5.064, 9.349, 21.598], [4.066, 1.773, 17.479], [2.404, 4.278, 17.958], [1.23, 4.093, 22.083], [2.67, 4.092, 23.609], [5.111, 7.597, 23.556], [9.066, 5.843, 23.183], [9.511, 3.319, 17.472], [7.92, 4.093, 23.611], [2.343, 2.343, 21.795], [10.337, 2.488, 19.3], [7.508, 0.48, 17.963], [1.014, 0.556, 19.822], [7.675, 4.301, 18.247], [6.298, 0.537, 19.933], [2.67, 0.592, 23.609], [8.927, 7.793, 15.797], [10.442, 5.2, 15.213], [9.019, 3.985, 19.8], [7.592, 2.344, 21.795], [3.815, 5.842, 23.184], [3.816, 9.341, 23.182], [6.48, 4.094, 22.084], [1.986, 0.185, 16.038], [10.237, 5.694, 19.555], [10.063, 9.53, 19.471], [2.342, 9.343, 21.794], [2.74, 4.773, 15.894], [0.693, 7.648, 19.855], [8.601, 6.276, 18.748], [1.112, 4.094, 19.904], [0.81, 9.341, 17.841], [6.75, 2.417, 18.136], [4.711, 10.305, 15.376], [0.933, 5.086, 11.536], [5.1, 2.271, 19.387], [1.229, 0.593, 22.083], [9.066, 2.343, 23.184], [10.361, 4.098, 23.553], [10.315, 2.35, 21.599], [3.515, 6.061, 18.016], [7.921, 7.593, 23.608], [1.23, 7.593, 22.081], [9.066, 9.343, 23.183], [2.67, 7.591, 23.607], [10.314, 9.352, 21.597], [10.314, 5.852, 21.597], [4.872, 9.302, 19.543], [1.684, 7.574, 16.111], [9.088, 0.857, 19.199], [2.24, 7.562, 18.333], [2.342, 5.841, 21.794], [2.435, 0.615, 18.082], [6.48, 7.593, 22.083], [6.015, 9.628, 17.833], [6.479, 0.592, 22.082], [6.209, 5.728, 18.029], [7.593, 5.842, 21.797], [10.361, 7.598, 23.553], [6.129, 7.627, 19.907], [3.815, 2.342, 23.184], [5.065, 2.349, 21.6], [5.11, 4.097, 23.555], [5.111, 0.594, 23.555], [5.064, 5.852, 21.599], [1.995, 6.482, 13.607], [1.877, 2.372, 13.928], [1.588, 5.997, 15.219], [5.872, 7.663, 16.183], [1.468, 2.403, 17.981], [3.417, 2.36, 14.82], [9.892, 3.416, 15.711], [0.565, 2.421, 14.993], [5.11, 4.68, 13.658], [0.606, 9.308, 15.701], [3.785, 4.052, 14.56], [2.027, 1.572, 12.432], [3.74, 0.567, 19.647], [8.399, 3.241, 14.861], [4.565, 1.453, 15.747], [3.829, 3.916, 19.292], [3.547, 9.12, 17.737], [8.698, 6.204, 14.537], [8.523, 9.048, 18.285], [7.94, 5.513, 16.39], [4.948, 9.073, 16.48]]}, "structure_after_r2SCAN": {"cell_angstrom": [10.5, 10.5, 29.0], "elements": "O Si O Si O O O Si Si Si Si O O O O O O O Si O O O O O O O O Si Si O O O Si Si Si Si O O O O O Si O Si Si O O Si O O O Si Si Si O O Si O O O O O O O O O O Si Si O O Si O O O Hf Hf O O O O Hf Hf O O Hf O O O Hf Hf O Hf O O O O O O Hf Hf Hf O Hf Hf O O O O O O O O O Hf Hf Hf O O O O Hf Hf O O O Hf O O Hf O Hf Hf O Hf O O O O Hf O O O O O Al Al O O O Al O O Po Al O O O Al O O Po O O Al", "tags": "000111001000100001110011001000101100001100001110000111111100111110111110122111221122221221111121112222111211111111122221222222111121212122122222111111111111111111111", "positions_angstrom": [[5.39, 8.342, 6.023], [2.246, 3.444, 6.106], [2.34, 6.485, 8.09], [2.569, 9.18, 11.483], [8.876, 4.824, 10.865], [6.398, 9.722, 12.623], [1.194, 2.421, 5.389], [0.856, 8.887, 6.605], [7.41, 4.393, 10.219], [4.861, 2.137, 6.721], [2.404, 6.354, 6.461], [0.125, 1.775, 7.714], [9.846, 9.071, 10.438], [1.341, 10.381, 6.167], [5.27, 7.155, 8.338], [6.27, 3.005, 6.733], [5.158, 4.375, 8.581], [3.965, 2.574, 10.668], [2.745, 1.491, 10.903], [5.689, 7.208, 12.715], [3.773, 2.955, 5.814], [7.704, 4.504, 8.617], [9.093, 9.779, 12.847], [2.652, 4.056, 13.158], [3.962, 6.274, 6.093], [1.108, 8.76, 8.202], [2.326, 7.942, 10.444], [6.443, 4.4, 7.586], [5.823, 9.786, 6.636], [7.312, 9.922, 6.047], [7.857, 0.185, 10.708], [1.628, 7.661, 5.866], [5.302, 5.745, 12.114], [7.882, 2.173, 14.597], [0.986, 2.712, 8.694], [5.941, 8.342, 9.194], [6.418, 5.698, 6.594], [5.719, 9.681, 8.265], [3.032, 10.427, 10.56], [9.924, 7.308, 12.569], [4.353, 1.982, 8.272], [0.433, 1.247, 6.21], [5.031, 0.62, 6.163], [8.786, 10.09, 6.6], [10.116, 8.804, 12.032], [5.177, 8.537, 10.567], [3.743, 8.981, 12.594], [1.553, 7.498, 9.104], [9.752, 8.802, 6.337], [9.444, 0.815, 5.748], [1.853, 4.984, 5.771], [2.383, 5.408, 12.269], [10.405, 5.165, 10.296], [5.284, 8.664, 12.174], [1.536, 6.043, 17.567], [1.164, 9.311, 12.353], [7.751, 0.068, 12.338], [6.493, 2.978, 10.222], [0.121, 3.906, 9.341], [8.699, 10.322, 8.215], [7.545, 8.293, 9.469], [6.41, 5.432, 10.975], [6.463, 2.706, 15.106], [0.228, 6.583, 9.555], [1.548, 1.879, 9.916], [2.088, 3.343, 7.705], [3.79, 5.669, 11.463], [8.511, 9.612, 9.662], [4.993, 2.957, 9.467], [8.476, 1.111, 15.74], [7.731, 1.459, 13.131], [5.295, 6.881, 6.736], [4.1, 7.942, 19.499], [8.52, 0.845, 23.228], [8.192, 9.595, 21.415], [5.457, 6.128, 19.142], [7.978, 7.582, 16.966], [6.813, 4.369, 19.614], [10.961, 0.85, 23.177], [5.664, 9.601, 21.218], [4.607, 2.034, 17.164], [2.922, 4.486, 17.677], [1.83, 4.345, 21.704], [3.269, 4.344, 23.23], [5.711, 7.849, 23.177], [9.666, 6.095, 22.804], [9.984, 3.476, 17.172], [8.52, 4.345, 23.232], [2.943, 2.595, 21.416], [10.876, 2.724, 18.953], [8.067, 0.709, 17.645], [1.59, 0.791, 19.462], [8.196, 4.542, 17.94], [6.869, 0.767, 19.554], [3.27, 0.844, 23.23], [9.378, 7.821, 15.394], [10.836, 5.281, 14.93], [9.602, 4.256, 19.464], [8.192, 2.596, 21.416], [4.415, 6.094, 22.805], [4.416, 9.593, 22.803], [7.08, 4.346, 21.705], [2.605, 0.354, 15.623], [10.781, 5.962, 19.175], [10.638, 9.775, 19.104], [2.942, 9.595, 21.415], [3.109, 4.963, 15.618], [1.28, 7.898, 19.468], [9.142, 6.546, 18.406], [1.687, 4.362, 19.511], [1.386, 9.642, 17.478], [7.285, 2.646, 17.806], [5.335, 10.581, 15.064], [1.044, 5.078, 11.454], [5.651, 2.51, 19.031], [1.829, 0.845, 21.704], [9.666, 2.595, 22.805], [10.961, 4.35, 23.174], [10.915, 2.602, 21.22], [4.029, 6.268, 17.67], [8.521, 7.845, 23.229], [1.83, 7.845, 21.702], [9.666, 9.595, 22.804], [3.27, 7.843, 23.228], [10.914, 9.604, 21.218], [10.914, 6.104, 21.218], [5.45, 9.522, 19.173], [2.146, 7.828, 15.755], [9.653, 1.086, 18.872], [2.802, 7.796, 17.949], [2.942, 6.093, 21.415], [2.992, 0.839, 17.734], [7.08, 7.845, 21.704], [6.605, 9.82, 17.472], [7.079, 0.844, 21.703], [6.732, 6.008, 17.708], [8.193, 6.094, 21.418], [10.961, 7.85, 23.174], [6.712, 7.889, 19.551], [4.415, 2.594, 22.806], [5.665, 2.601, 21.221], [5.71, 4.349, 23.176], [5.711, 0.846, 23.176], [5.664, 6.104, 21.22], [2.233, 6.56, 13.377], [2.261, 2.385, 13.818], [1.909, 6.174, 15.032], [6.421, 7.88, 15.797], [2.002, 2.615, 17.633], [3.844, 2.521, 14.602], [10.335, 3.534, 15.425], [0.933, 2.38, 14.859], [5.378, 4.796, 13.403], [1.161, 9.582, 15.348], [4.06, 4.21, 14.294], [2.267, 1.442, 12.416], [4.294, 0.782, 19.287], [8.888, 3.438, 14.462], [5.109, 1.707, 15.446], [4.395, 4.156, 18.97], [4.118, 9.344, 17.358], [9.047, 6.181, 14.234], [9.126, 9.298, 17.878], [8.4, 5.602, 16.127], [5.527, 9.302, 16.113]]}, "run_times": ["melt and quench of 2 cells with the learned potential PET-MAD, 64 runs (165 atoms): 3,810 to 7,407 s each on 4 vCPUs (AMD EPYC).", "r²SCAN relaxation, 127 runs (165 atoms): 298 to 1,766 s each on 16 vCPUs (AMD EPYC, Intel Xeon).", "HSE06 single point, 4 runs (165 atoms): 636 to 881 s each on 16 vCPUs (AMD EPYC, Intel Xeon)."]}